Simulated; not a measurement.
{"material": "amorphous SiO₂/largely crystalline HfO₂ with an oxide layer of 50% Ac and 50% Sn", "family": "dipole layers between amorphous silica and largely crystalline hafnia", "design": {"dopant": "Ac", "codopant": "Sn", "share": 50}, "added_cations_1e14_per_cm2": {"Ac": 3.63, "Sn": 3.63}, "method": "Learned potentials made this structure. NEP89 quenched the two films, and PET-MAD relaxed them, and then, with every mass set to 25 u, melted the middle of the stack at 5000 K, held it at 3200 K for 4.5 ps, cooled it to 1400 K in 9 ps and then to 100 K, and relaxed it. r²SCAN at 500 eV (PAW, Γ point, dipole correction) then relaxed it for up to 12 steps, towards 0.12 eV/Å. Atoms tagged 0 stayed where the potentials put them, and those tagged 2 moved as one body. The undoped stacks' and crystalline oxides' values were calculated beforehand in the DFT code, with the same PAW files. A threshold shift is the vacuum step of a blank, which is the same stack with a layer of HfO₂, less this stack's.", "check_against_measurements": "This method missed its check: for six elements, differences between mean shifts were 0.32 V off, where 0.25 was allowed and predicting no change gives 0.44. That supports a large change's direction, and not its size. The other quantities are unchecked. No measured shift was compared for Ac. No measured shift was compared for Sn.", "limits": "There is no silicon channel, gate metal or fixed charge, and the layer was put at the interface by hand. The potentials have no explicit long-range electrostatics. PET-MAD's energies favour large dipoles more than r²SCAN's do, so it probably exaggerates differences between layers. The slab's free faces can set its gap. The melt's height is fixed by an assumed volume for each oxide, which the added thickness mostly repeats.", "note": "This is one small glass. Its step scatters from glass to glass by 0.6 to 1.2 V, depending on the layer, so only the mean of many is a prediction. A state's shares are as the DFT code divides it among the atoms, and another division would give other shares.", "zero_of_the_shifts": "The blank only adds HfO₂ to HfO₂, which should shift nothing, yet its vacuum step lies 0.26 ± 0.05 V from that of the stack with no layer, for an unknown cause. So the zero of these shifts is unsure by about that much, and those from the blank were mostly more negative than the measured ones.", "threshold_shift_of_all_cells_V": {"mean": -0.503, "standard_error": 0.077, "cells": 111, "mean_from_the_stack_with_no_layer": -0.244}, "r2SCAN": {"vacuum_step_hafnia_less_silica_eV": -0.759, "slab_gap_eV": 2.212, "highest_filled_state_shares": {"O": 0.95, "Si": 0.0, "Hf": 0.04, "Sn": 0.0, "Ac": 0.01}, "lowest_empty_state_shares": {"O": 0.54, "Si": 0.03, "Hf": 0.03, "Sn": 0.4, "Ac": 0.01}, "threshold_shift_V": -0.659, "largest_force_left_eV_per_angstrom": 0.284, "dopants": {"Ac": {"effective_coordination_number": 7.32, "oxygen_bond_angstrom": 2.589, "share_of_its_oxygens_on_Si": 0.3, "share_of_its_oxygens_on_Hf": 0.59}, "Sn": {"effective_coordination_number": 4.71, "oxygen_bond_angstrom": 2.013, "share_of_its_oxygens_on_Si": 0.41, "share_of_its_oxygens_on_Hf": 0.53}}, "Si_O_Si_bridges": 44, "oxygens_on_one_Si": 9, "O_O_bonds": 0}, "structure_from_the_learned_potentials": {"cell_angstrom": [10.5, 10.5, 30.0], "elements": "O O O O O O Si O O O O O Si Si O O Si O O Si O O Si Si O O O Si O Si Si O O O O O Si O O O Si O O Si Si Si O Si Si Si Si Si O O Si Si O O O O O Si O O Si O O O O O O O Hf O Hf Hf O Hf Hf Hf O Hf O O O O O O O Hf Hf O Hf Hf O O O O Hf O O O Hf O O O O Hf O O O O O Hf O O O Hf Hf Hf O Hf O O O Hf Hf O O O O O O O O O O Hf Hf O O O Hf O Sn O O O Ac O Ac Sn Sn Ac O O O O Ac O O O O Sn O O", "tags": "1101110100001111010000111111010101100110101000101111100111111001100000012111212122221221212121112122112121121112211121111222212211221222212111221111111111111111111111", "positions_angstrom": [[9.278, 2.203, 11.536], [4.588, 1.146, 10.71], [5.738, 10.232, 6.464], [4.393, 3.674, 11.001], [0.157, 2.591, 19.526], [6.655, 2.298, 11.65], [6.43, 6.566, 7.692], [0.609, 5.796, 12.115], [1.25, 0.537, 7.577], [0.655, 1.933, 5.456], [3.642, 8.702, 6.902], [6.142, 5.999, 9.214], [7.75, 4.562, 13.148], [5.239, 6.97, 10.171], [10.059, 1.277, 9.213], [3.542, 2.06, 15.569], [0.728, 7.141, 8.093], [2.226, 1.809, 9.643], [9.621, 7.134, 5.546], [8.644, 1.46, 8.431], [10.139, 5.967, 7.85], [3.02, 0.403, 5.784], [3.656, 4.993, 11.524], [9.762, 9.949, 14.527], [8.504, 5.921, 13.61], [2.296, 10.336, 13.248], [8.108, 7.36, 15.695], [1.218, 4.794, 13.275], [0.461, 9.756, 5.351], [6.028, 8.838, 12.253], [0.999, 1.764, 8.613], [2.507, 5.528, 10.536], [2.16, 6.698, 7.441], [0.818, 7.302, 9.716], [7.942, 4.437, 11.509], [4.944, 6.432, 6.978], [1.363, 0.512, 5.96], [7.852, 2.579, 9.343], [9.318, 8.576, 13.723], [7.773, 0.113, 8.205], [3.383, 0.652, 9.787], [8.379, 9.39, 6.034], [8.626, 3.231, 13.781], [7.14, 9.61, 7.092], [4.124, 10.233, 6.841], [3.674, 7.267, 7.613], [6.225, 4.438, 13.643], [10.28, 2.947, 6.441], [1.469, 6.695, 11.064], [8.145, 7.459, 14.094], [2.883, 9.318, 12.141], [7.969, 2.909, 10.921], [0.697, 3.258, 12.969], [0.056, 8.493, 7.497], [9.87, 8.713, 6.045], [5.048, 2.349, 11.638], [4.421, 8.976, 12.559], [2.11, 7.882, 11.97], [6.73, 10.229, 12.456], [2.937, 4.688, 12.991], [9.879, 0.753, 13.485], [9.252, 5.818, 6.494], [8.962, 2.128, 6.979], [4.765, 6.171, 11.501], [9.864, 2.342, 13.054], [9.746, 4.379, 5.85], [3.961, 7.389, 9.208], [6.796, 8.162, 7.755], [7.65, 5.815, 6.9], [4.055, 0.388, 8.335], [0.745, 3.134, 7.757], [2.769, 9.906, 10.603], [5.17, 6.686, 23.119], [1.236, 4.108, 17.332], [10.21, 0.566, 20.028], [2.871, 5.188, 17.387], [5.17, 2.802, 24.592], [6.783, 9.732, 20.747], [3.42, 4.098, 24.222], [2.646, 9.371, 20.848], [1.67, 2.803, 24.594], [6.922, 9.349, 24.22], [10.42, 0.319, 22.834], [6.92, 2.848, 22.638], [6.742, 7.814, 13.332], [5.173, 8.054, 24.59], [5.17, 10.495, 24.644], [1.771, 0.835, 17.575], [3.418, 2.848, 22.637], [10.454, 4.234, 20.566], [3.42, 9.349, 24.22], [9.611, 0.686, 18.136], [6.918, 4.098, 24.222], [0.273, 2.256, 17.339], [4.764, 9.195, 20.787], [1.66, 0.665, 21.06], [3.42, 0.32, 22.83], [6.066, 2.957, 15.928], [8.668, 6.685, 23.12], [10.424, 8.099, 22.633], [6.425, 10.379, 18.969], [5.516, 1.245, 21.045], [10.421, 9.346, 24.221], [1.652, 7.546, 20.983], [3.422, 5.571, 22.833], [10.079, 8.084, 17.958], [5.7, 4.138, 20.595], [1.67, 6.684, 23.118], [3.661, 3.706, 18.68], [0.931, 5.317, 14.721], [4.033, 5.06, 15.82], [8.671, 8.054, 24.591], [8.67, 10.495, 24.649], [6.919, 2.555, 20.476], [5.427, 7.996, 17.385], [8.337, 4.124, 20.554], [10.421, 2.846, 22.64], [1.496, 9.068, 17.518], [10.263, 7.699, 20.078], [3.74, 4.733, 20.419], [8.905, 9.371, 20.324], [5.172, 1.435, 23.119], [3.422, 8.098, 22.635], [1.67, 5.244, 24.645], [5.17, 5.244, 24.646], [7.052, 5.788, 20.321], [1.67, 1.435, 23.121], [8.672, 2.804, 24.595], [6.814, 7.852, 19.69], [6.585, 2.419, 18.516], [8.667, 5.244, 24.648], [6.919, 5.571, 22.832], [1.853, 4.552, 20.999], [6.924, 8.099, 22.634], [1.67, 8.053, 24.589], [6.923, 0.323, 22.832], [1.671, 10.494, 24.647], [4.798, 7.819, 19.224], [10.419, 4.098, 24.224], [3.23, 9.178, 18.848], [5.11, 6.451, 20.971], [8.722, 6.696, 21.078], [8.672, 1.436, 23.123], [10.418, 5.571, 22.834], [4.569, 3.615, 14.655], [10.4, 5.78, 19.313], [5.77, 10.347, 15.995], [0.619, 1.95, 15.39], [7.816, 9.173, 17.455], [0.57, 9.662, 15.471], [4.431, 1.129, 17.802], [2.111, 0.664, 15.109], [7.19, 3.816, 17.32], [6.854, 1.095, 14.293], [8.527, 10.383, 15.46], [6.09, 8.219, 10.732], [1.928, 7.084, 17.09], [4.634, 2.188, 13.195], [10.137, 5.929, 16.618], [7.093, 5.514, 18.301], [3.077, 9.712, 16.18], [8.497, 1.302, 21.01], [0.905, 9.414, 19.525], [4.703, 8.52, 15.541], [3.558, 6.211, 19.034], [9.079, 3.593, 16.89]]}, "structure_after_r2SCAN": {"cell_angstrom": [10.5, 10.5, 30.0], "elements": "O O O O O O Si O O O O O Si Si O O Si O O Si O O Si Si O O O Si O Si Si O O O O O Si O O O Si O O Si Si Si O Si Si Si Si Si O O Si Si O O O O O Si O O Si O O O O O O O Hf O Hf Hf O Hf Hf Hf O Hf O O O O O O O Hf Hf O Hf Hf O O O O Hf O O O Hf O O O O Hf O O O O O Hf O O O Hf Hf Hf O Hf O O O Hf Hf O O O O O O O O O O Hf Hf O O O Hf O Sn O O O Ac O Ac Sn Sn Ac O O O O Ac O O O O Sn O O", "tags": "1101110100001111010000111111010101100110101000101111100111111001100000012111212122221221212121112122112121121112211121111222212211221222212111221111111111111111111111", "positions_angstrom": [[9.305, 2.371, 11.572], [4.609, 1.089, 10.656], [5.738, 10.232, 6.464], [4.33, 3.634, 10.842], [-0.275, 2.558, 19.156], [6.64, 2.304, 11.571], [6.43, 6.566, 7.692], [0.532, 5.764, 12.105], [1.25, 0.537, 7.577], [0.655, 1.933, 5.456], [3.642, 8.702, 6.902], [6.142, 5.999, 9.214], [7.61, 4.57, 13.035], [5.198, 6.93, 10.176], [10.061, 1.27, 9.209], [3.014, 2.212, 15.265], [0.728, 7.141, 8.093], [2.212, 1.752, 9.663], [9.621, 7.134, 5.546], [8.644, 1.46, 8.431], [10.139, 5.967, 7.85], [3.02, 0.403, 5.784], [3.59, 4.933, 11.405], [9.413, 9.895, 14.22], [8.174, 6.022, 13.462], [1.98, 10.472, 13.009], [7.851, 7.388, 15.613], [1.186, 4.742, 13.225], [0.461, 9.756, 5.351], [5.744, 8.897, 12.339], [0.999, 1.764, 8.613], [2.426, 5.532, 10.481], [2.16, 6.698, 7.441], [0.763, 7.315, 9.712], [7.809, 4.492, 11.405], [4.944, 6.432, 6.978], [1.363, 0.512, 5.96], [7.868, 2.593, 9.319], [8.914, 8.531, 13.443], [7.773, 0.113, 8.205], [3.379, 0.612, 9.775], [8.379, 9.39, 6.034], [8.607, 3.388, 13.719], [7.14, 9.61, 7.092], [4.124, 10.233, 6.841], [3.674, 7.267, 7.613], [6.123, 4.306, 13.578], [10.28, 2.947, 6.441], [1.372, 6.666, 11.052], [7.807, 7.488, 14.038], [2.64, 9.336, 12.117], [7.99, 2.948, 10.894], [0.743, 3.23, 12.854], [0.056, 8.493, 7.497], [9.87, 8.713, 6.045], [5.03, 2.341, 11.524], [4.128, 8.942, 12.898], [1.966, 7.872, 11.976], [6.412, 10.277, 12.498], [2.905, 4.649, 12.884], [9.558, 0.653, 13.175], [9.252, 5.818, 6.494], [8.962, 2.128, 6.979], [4.708, 6.095, 11.47], [9.884, 2.344, 13.188], [9.746, 4.379, 5.85], [3.961, 7.389, 9.208], [6.796, 8.162, 7.755], [7.65, 5.815, 6.9], [4.055, 0.388, 8.335], [0.745, 3.134, 7.757], [2.843, 9.807, 10.571], [4.727, 6.689, 22.743], [0.823, 4.016, 17.083], [9.799, 0.544, 19.732], [2.456, 5.185, 16.923], [4.726, 2.805, 24.216], [6.243, 9.738, 20.403], [2.976, 4.101, 23.846], [2.234, 9.325, 20.48], [1.227, 2.805, 24.219], [6.478, 9.352, 23.844], [9.977, 0.322, 22.458], [6.476, 2.851, 22.262], [6.247, 7.908, 13.594], [4.729, 8.057, 24.214], [4.726, 10.497, 24.268], [1.346, 0.806, 16.952], [2.975, 2.85, 22.261], [10.059, 4.196, 20.252], [2.977, 9.351, 23.844], [9.268, 0.646, 17.809], [6.474, 4.101, 23.846], [-0.221, 2.287, 17.018], [4.306, 9.096, 20.434], [1.238, 0.646, 20.691], [2.977, 0.323, 22.454], [5.554, 2.894, 15.803], [8.225, 6.687, 22.744], [9.98, 8.101, 22.258], [5.694, 10.124, 18.542], [5.136, 1.185, 20.627], [9.977, 9.349, 23.845], [1.234, 7.493, 20.604], [2.978, 5.574, 22.457], [9.732, 8.044, 17.646], [5.254, 4.127, 20.19], [1.226, 6.687, 22.742], [3.292, 3.726, 18.259], [0.993, 5.245, 14.702], [3.833, 5.145, 15.534], [8.227, 8.056, 24.215], [8.226, 10.498, 24.273], [6.541, 2.604, 20.172], [4.962, 7.818, 16.708], [7.924, 4.14, 20.193], [9.978, 2.849, 22.264], [1.086, 8.98, 17.154], [9.844, 7.681, 19.755], [3.338, 4.815, 19.986], [8.429, 9.384, 19.89], [4.728, 1.438, 22.743], [2.978, 8.1, 22.259], [1.226, 5.247, 24.269], [4.726, 5.247, 24.271], [6.606, 5.818, 19.985], [1.227, 1.437, 22.746], [8.228, 2.806, 24.219], [6.377, 7.799, 19.254], [6.337, 2.254, 18.219], [8.223, 5.247, 24.272], [6.475, 5.573, 22.456], [1.464, 4.508, 20.574], [6.48, 8.102, 22.258], [1.226, 8.055, 24.213], [6.479, 0.325, 22.456], [1.228, 10.496, 24.271], [4.43, 7.88, 18.693], [9.976, 4.101, 23.848], [2.825, 9.197, 18.426], [4.66, 6.472, 20.572], [8.272, 6.723, 20.712], [8.229, 1.438, 22.747], [9.974, 5.573, 22.458], [4.243, 3.628, 14.416], [9.972, 5.758, 19.008], [5.432, 10.526, 15.612], [0.026, 2.027, 14.869], [7.568, 9.264, 17.267], [0.241, 9.629, 15.131], [3.992, 1.296, 17.603], [1.687, 0.745, 14.873], [6.733, 3.787, 17.09], [6.821, 1.415, 14.135], [8.213, 10.314, 15.191], [5.866, 8.236, 10.867], [1.514, 7.064, 16.758], [4.528, 2.176, 13.046], [9.712, 5.865, 16.411], [6.69, 5.499, 17.966], [2.723, 9.57, 15.644], [8.077, 1.3, 20.651], [0.507, 9.402, 19.175], [4.489, 8.888, 15.158], [3.234, 6.233, 18.531], [8.61, 3.478, 16.605]]}, "run_times": ["melt and quench of 2 cells with the learned potential PET-MAD, 64 runs (166 atoms): 2,729 to 7,114 s each on 4 vCPUs (AMD EPYC, Intel Xeon).", "r²SCAN relaxation, 127 runs (166 atoms): 375 to 3,554 s each on 16 vCPUs (AMD EPYC, Intel Xeon).", "HSE06 single point, 3 runs (166 atoms): 745 to 1,917 s each on 16 vCPUs (AMD EPYC, Intel Xeon)."]}